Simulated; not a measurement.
{"formula": "Ca2FeNi3As4", "space_group": "P-4m2", "property": "relaxed structure and formation energy", "method": {"name": "r²SCAN", "program": "dft", "known_error": "On magnetic metals in our tests, it missed measured formation enthalpies by 0.08 eV per atom and volumes by 2% on average. Its competing phases and elements may have used any of our builds. Put on one zero, their energies agreed within 0.13 meV per atom in nine of ten, but about one magnetic run in fifty ended in another state."}, "notes": ["A learned potential took the relaxation's first steps, and DFT finished it. No distortion of lower symmetry was looked for, except any that an order of spins or orbitals brings, so the crystal may be unstable against one.", "The hull is built from a list of measured and predicted phases of these elements, in the same method. Most of those were relaxed by a learned potential and then loosely by DFT, which in a few left the potential's cell as it was.", "In our tests the cohesive energies of 22 transition metals missed by 0.4 eV per atom on average, and a compound carries its elements' errors in proportion.", "The states at the Fermi level are averaged over about 0.1 eV.", "A label such as Ni1 counts that element's sites, in the structure's order.", "Our list of phases has no other structure of this formula, so none was compared.", "r²SCAN puts the magnetic metals Cr, Fe and Co too low in energy beside many of their compounds, so one that has been made can seem unstable, most of all where that element is among its competing phases. In our tests, the formation energies of CoSb, Co₂P, Zr₂Co, HfCo₂, FeGe, FeSi and Cr₃Si lay about 0.1 to 0.2 eV per atom above measured ones, but those of Pt's alloys with Cr or Fe (CrPt₃, FePt, FePt₃ and Fe₃Pt) lay about as far below.", "r²SCAN can give a metal moments that are too large, or that the real one lacks, and can choose the wrong order."], "structure": {"cell": {"a": 4.113, "c": 9.74}, "sites": [["Ca", "2g", 0, 0.5, 0.2554], ["Fe", "1a", 0, 0, 0], ["Ni", "1b", 0.5, 0.5, 0], ["Ni", "2g", 0, 0.5, 0.6199], ["As", "1c", 0.5, 0.5, 0.5], ["As", "1d", 0, 0, 0.5], ["As", "2g", 0, 0.5, 0.8643]], "relaxed_in": "r²SCAN", "before_relaxation": {"source": "a calculated one from the Alexandria database", "space_group": "P-4m2", "cell": {"a": 4.136, "c": 9.763}, "sites": [["Ca", "2g", 0, 0.5, 0.2513], ["Fe", "1a", 0, 0, 0], ["Ni", "1b", 0.5, 0.5, 0], ["Ni", "2g", 0, 0.5, 0.6243], ["As", "1c", 0.5, 0.5, 0.5], ["As", "1d", 0, 0, 0.5], ["As", "2g", 0, 0.5, 0.8678]]}}, "values": {"formation_energy_eV_per_atom": -0.681, "energy_above_hull_meV_per_atom": 11, "cohesive_energy_eV_per_atom": 4.11, "band_gap_eV": 0.0, "states_at_fermi_level_per_eV_per_atom": 0.48, "unenhanced_sommerfeld_coefficient_mJ_per_K2_per_mol_of_atoms": 1.14, "density_g_per_cm3": 6.16, "volume_Å3_per_atom": 16.48, "magnetic_order": "antiferromagnetic", "kind_of_order_is_decided_in_this_method": true, "net_moment_μB_per_formula_unit": 0.0, "dimensions_of_bonding": 3, "is_polar": false, "nearest_neighbours_Å": {"Ni–As": 2.36, "Fe–As": 2.44, "Ca–As": 3.13}, "neighbours": {"Ca": "8 As (4 at 3.13 and 4 at 3.15 Å) and 6 Ni (4 at 3.15 and 2 at 3.23 Å) [1 more As at 3.81 Å]", "Fe": "4 As at 2.44 Å and 4 Ni at 2.91 Å [FeAs₄ tetrahedron, angles 107 to 115°]", "Ni1": "4 As at 2.44 Å and 4 Fe at 2.91 Å [NiAs₄ tetrahedron, angles 107 to 115°]", "Ni2": "5 As (4 at 2.36 and 1 at 2.38 Å) [distorted NiAs₅ square pyramid]", "As1 and As2": "4 Ni at 2.36 Å and 4 Ca at 3.15 Å", "As3": "3 Ni (1 at 2.38 and 2 at 2.44 Å), 2 Fe at 2.44 Å and 4 Ca at 3.13 Å"}, "shortest_distances_of_other_pairs_Å": {"Ca–Fe": 3.23, "Ni–Ni": 3.73}, "lowest_mixture_of_other_formulas": [{"formula": "CaNi2As2", "space_group": "I4/mmm", "share_of_atoms": 0.742, "formation_energy_eV_per_atom": -0.726, "structure_is_from": "the Materials Project"}, {"formula": "CaFeAs2", "space_group": "P2_1/m", "share_of_atoms": 0.206, "formation_energy_eV_per_atom": -0.736, "structure_is_from": "our own calculations"}, {"formula": "Fe15Ni", "space_group": "Pm-3m", "share_of_atoms": 0.052, "formation_energy_eV_per_atom": -0.029, "structure_is_by_analogy": true}], "energy_above_that_mixture_meV_per_atom": 11}, "notes_on_the_results": {"notes": ["Through its 8 As, Ca shares faces with 4 Ca and 5 Ni, edges with 4 Ca, 2 Fe and 2 Ni, and corners with 4 Ca, 4 Fe and 8 Ni. Through its 4 As, Fe shares edges with 4 Ca and 4 Ni, and corners with 8 Ca, 4 Fe (Fe–As–Fe 115°) and 4 Ni. Through its 4 As, Ni1 shares edges with 4 Ca and 4 Fe, and corners with 8 Ca and 8 Ni (Ni–As–Ni 115 to 123°). Through its 5 As, Ni2 shares faces with 5 Ca, edges with 4 Ni, and corners with 4 Ca, 2 Fe and 6 Ni (Ni–As–Ni 121 to 123°).", "The formation energy is relative to fcc Ca, ferromagnetic bcc Fe, ferromagnetic fcc Ni and black As (not its usual form)."]}, "run_times": {"relaxation_and_ground_state": ["The learned potential PET-OMat, first guess at the structure, which DFT may not use (10 atoms): 9 s on 4 vCPUs (AMD EPYC).", "r²SCAN single point, 8 runs: from 11 s (10 atoms, 196 k-points, light settings) to 54 s (20 atoms, 98 k-points, spin-polarised, light settings) on 4 vCPUs (AMD EPYC), summing to 3.7 min.", "r²SCAN single point, 5 runs (spin-polarised): from 16 s (20 atoms, 108 k-points, light settings) to 34 s (20 atoms, 288 k-points) on 16 vCPUs (AMD EPYC), summing to 2.1 min.", "r²SCAN relaxation, 2 runs (spin-polarised): 20 s (10 atoms, 256 k-points, 5 steps) and 35 s (20 atoms, 147 k-points, 4 steps) on 16 vCPUs (AMD EPYC).", "r²SCAN single point with band energies (20 atoms, 288 k-points, bands at 87 k-points, spin-polarised): 87 s on 16 vCPUs (AMD EPYC).", "Together these used 86 vCPU-minutes."]}}